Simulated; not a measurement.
{"formula": "V", "space_group": "Im-3m", "property": "relaxed structure and formation energy", "method": {"name": "r²SCAN", "program": "dft", "known_error": "On elements in our tests, it missed measured volumes by 1.5% on average."}, "notes": ["A learned potential took the relaxation's first steps, and DFT finished it. No distortion of lower symmetry was looked for, except any that an order of spins or orbitals brings, so the crystal may be unstable against one.", "The hull is built from a list of measured and predicted phases of these elements, in the same method. Most of those were relaxed by a learned potential and then loosely by DFT, which in a few left the potential's cell as it was.", "In our tests the cohesive energies of 22 transition metals missed by 0.4 eV per atom on average, and a compound carries its elements' errors in proportion.", "The states at the Fermi level are averaged over about 0.1 eV.", "The formation energy is relative to bcc V."], "structure": {"cell": {"a": 2.982}, "sites": [["V", "2a", 0, 0, 0]], "relaxed_in": "r²SCAN", "before_relaxation": {"source": "a measured one from the Crystallography Open Database", "space_group": "Im-3m", "cell": {"a": 3.026}, "sites": [["V", "2a", 0, 0, 0]]}}, "values": {"formation_energy_eV_per_atom": 0.0, "energy_above_hull_meV_per_atom": 0, "cohesive_energy_eV_per_atom": 4.67, "band_gap_eV": 0.0, "states_at_fermi_level_per_eV_per_atom": 1.67, "unenhanced_sommerfeld_coefficient_mJ_per_K2_per_mol_of_atoms": 3.94, "density_g_per_cm3": 6.38, "volume_Å3_per_atom": 13.26, "magnetic_order": "none", "list_of_orders": [{"order": "parallel spins", "energy_meV_per_magnetic_atom": -0.8}, {"order": "no moments", "energy_meV_per_magnetic_atom": 0}], "dimensions_of_bonding": 3, "is_polar": false, "nearest_neighbours_Å": {"V–V": 2.58}, "neighbours": {"V": "14 V (8 at 2.58 and 6 at 2.98 Å)"}}, "measured": ["Measured at 300 K: a = 3.026 Å (Evans et al., Inorganic Chemistry, 2009; COD 4302557). The relaxed volume is 4.3% smaller.", "The measured cohesive energy is 5.34 eV per atom, with the zero-point energy taken out (quoted by Jana and Śmiga, arXiv:2611.38481, 2026).", "The measured positron lifetime in the perfect crystal is 123 ps, on an annealed sample (Brusa et al., Nuclear Instruments and Methods in Physics Research B, 2002).", "The measured bulk modulus is 158.9 GPa, by x-ray diffraction under pressure, on a single crystal (quoted by Gulick et al., Metals, 2025).", "The measured isotropic shear modulus is 47.9 GPa, by shock compression (quoted by Gulick et al., Metals, 2025).", "The measured isotropic Poisson's ratio is 0.364, from ultrasonic speeds of sound, on a polycrystal (Chhabildas and Hills, Sandia Report SAND85-0322C, 1985).", "The measured hardness is 0.618 GPa, a Vickers hardness (quoted by Temesi et al., Materials, 2024).", "The measured longitudinal speed of sound is 6.02 km/s, by ultrasonic measurement, on a polycrystal (Chhabildas and Hills, Sandia Report SAND85-0322C, 1985).", "The measured transverse speed of sound is 2.79 km/s, by ultrasonic measurement, on a polycrystal (Chhabildas and Hills, Sandia Report SAND85-0322C, 1985).", "The measured Debye temperature is 382 K, from the low-temperature heat capacity (Radebaugh and Keesom, Physical Review, 1966).", "The measured melting point is 2183 K (quoted by Naplekov and Yanovsky, arXiv:2508.06308, 2025).", "The measured heat capacity is 24.9 J/(K·mol of atoms), at 298 K (quoted by the CRC Handbook of Chemistry and Physics, 2000).", "The measured standard entropy is 28.9 J/(K·mol of atoms), at 298 K (quoted by the CRC Handbook of Chemistry and Physics, 2000).", "The measured Grüneisen parameter is 1.3, from expansion, compressibility and heat capacity (assessed by Murali et al., arXiv:1504.03537, 2015).", "The measured resistivity is 19.7 μΩ cm, at 293 K (quoted by Wikipedia).", "The measured electron–phonon coupling is 0.82, by superconducting tunnelling (quoted by Savrasov and Savrasov, arXiv:cond-mat/9604124, 1996).", "The measured superconducting critical temperature is 5.38 K, from the specific heat, on a sample with a resistivity ratio of 140 (Radebaugh and Keesom, Physical Review, 1966).", "The measured work function is 4.3 ± 0.1 eV, at room temperature, by photoelectric yield, on a polycrystalline film (Eastman, Physical Review B, 1970).", "The measured formation enthalpy of a vacancy is 2.07 eV, by positron annihilation (quoted from Kraftmakher's compilation).", "The measured elastic constants are C₁₁ = 228 GPa, C₁₂ = 119 GPa and C₄₄ = 42.6 GPa, at room temperature, on a single crystal (quoted by Yousefpour and Bhattacharya, arXiv:2612.09144, 2026).", "Zero-point motion, which a calculated cohesive energy leaves out, lowers the real one.", "Measured: Sommerfeld coefficient 9.26 mJ/(K²·mol of atoms) (low-temperature calorimetry).", "Measured: band gap 0 eV (a metal, no gap).", "Measured: cohesive energy 5.3 eV per atom (sublimation energy).", "Measured: cohesive energy 514.6 kJ/mol (standard enthalpy of atomization at 298 K).", "Measured: density 6110 kg/m³ (cubic, 298 K).", "Measured: density 6.11 g/cm³ (bcc).", "Measured: density 6.1 g/cm³ (bcc).", "Measured: volume 13.89 Å³/atom (diffraction).", "Measured: volume 13.72 Å³/atom (diffraction).", "Measured: volume 13.85 Å³/atom (diffraction)."], "notes_on_the_results": {"notes": ["Learned potentials relaxed some other structures of this formula and put them higher, and DFT didn't calculate them. The nearest are in space groups P6_3/mmc and Fm-3m, and are estimated to lie about 150 and 245 meV per atom higher.", "The relaxed crystal is itself among the listed phases, one from the Materials Project, and the Materials Project or the COD lists a sample in its space group.", "This is the lowest state found from four collinear starts. The list's distances and energies, per V, are from rougher runs with fewer k-points, on the structure relaxed from parallel spins. With the two compared states relaxed and with the full k-points, none of them keeps its moments."]}, "run_times": {"relaxation_and_ground_state": ["r²SCAN single point, 5 runs: from 1 s (1 atom, 9×9×9 k-mesh, spin-polarised) to 11 s (2 atoms, 2,048 k-points, spin-polarised, light settings) on 4 vCPUs (AMD EPYC), summing to 23 s.", "r²SCAN relaxation, 5 runs (1 atom): from 7 s (19×19×19 k-mesh, spin-polarised, 3 steps) to 57 s (26×26×26 k-mesh, spin-polarised, 4 steps) on 4 vCPUs, summing to 98 s.", "r²SCAN single point with band energies (1 atom, 15×15×15 k-mesh, bands at 467 k-points): 2 s on 4 vCPUs (AMD EPYC).", "Together these used 8.2 vCPU-minutes."]}}